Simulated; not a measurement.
{"formula": "Nb2NiRuSn2", "space_group": "I-42d", "property": "Seebeck coefficient against doping and temperature", "of": {"carriers": "holes"}, "method": {"name": "Boltzmann equation at a constant relaxation time, on r²SCAN's bands with spin–orbit coupling", "program": "The DFT code and BoltzTraP2 26.3.1", "known_error": "In our tests on 18 doped crystals with gaps under 1 eV in r²SCAN, it missed 76 measured coefficients by 24 μV/K in the median, and nine in ten by under 100."}, "notes": ["BoltzTraP2 interpolated the bands from 104 k-points that symmetry leaves distinct, and misses further points near the edges by about 2 meV.", "In an intermetallic compound of a transition metal, HSE06 can make the gap far too wide.", "Each mass is that of one parabolic band with as many holes and the same conductivity or Seebeck coefficient. Those are of the holes alone, and count the undoped crystal's own among them.", "The values without an axis are for grains of all orientations side by side.", "While one sign of carrier conducts, the coefficient depends on how the relaxation time changes with energy, and not on its length. The second set of values has scattering in proportion to the density of states, which in doped crystals missed measurements by more, nearly always falling short, and sometimes had the wrong sign.", "Doping only moves the Fermi level in the static crystal's bands, which is crude at 10²¹ per cm³. Phonon drag and polarons are left out, and whether the crystal can be so doped or so heated isn't calculated.", "The remaining notes are on the crystal's structure and ground state.", "In an intermetallic compound, boride, carbide or silicide of a transition metal, the gap in r²SCAN can be too wide as well as too narrow."], "caution": "Some of these results are doubtful; see the notes after them.", "values": {"net_doping_per_cm3": [1e+18, 1e+19, 1e+20, 1e+21], "seebeck_coefficient_microvolt_per_K": {"300 K": [406, 217, 80, 100], "600 K": [109, 324, 205, 154], "900 K": [-38, 58, 287, 192]}, "seebeck_coefficient_with_scattering_by_density_of_states_microvolt_per_K": {"300 K": [345, 160, 29, -66], "600 K": [247, 243, 83, -38], "900 K": [69, 118, 144, 8]}, "seebeck_coefficient_by_axis_microvolt_per_K": {"a": {"300 K": [406, 216, 79, 101], "600 K": [91, 320, 204, 156], "900 K": [-53, 44, 287, 196]}, "c": {"300 K": [407, 218, 85, 94], "600 K": [171, 334, 207, 147], "900 K": [18, 110, 288, 181]}}, "conductivity_over_relaxation_time_1e18_per_ohm_m_s": {"300 K": [0.051, 0.49, 4.0, 20], "600 K": [0.14, 0.39, 3.1, 19], "900 K": [0.86, 0.87, 2.3, 16]}, "conductivity_over_relaxation_time_by_axis_1e18_per_ohm_m_s": {"a": {"300 K": [0.059, 0.57, 4.6, 23], "600 K": [0.17, 0.45, 3.5, 21], "900 K": [1.0, 1.0, 2.6, 18]}, "c": {"300 K": [0.035, 0.34, 2.8, 15], "600 K": [0.092, 0.27, 2.2, 13], "900 K": [0.53, 0.55, 1.6, 11]}}, "undoped_seebeck_coefficient_microvolt_per_K": {"300 K": 87, "600 K": 2, "900 K": -49}, "undoped_seebeck_coefficient_with_scattering_by_density_of_states_microvolt_per_K": {"300 K": 454, "600 K": 204, "900 K": 63}, "undoped_seebeck_coefficient_by_axis_microvolt_per_K": {"a": {"300 K": 62, "600 K": -16, "900 K": -63}, "c": {"300 K": 177, "600 K": 73, "900 K": 7}}, "undoped_conductivity_over_relaxation_time_1e18_per_ohm_m_s": {"300 K": 0.0015, "600 K": 0.14, "900 K": 0.86}, "undoped_conductivity_over_relaxation_time_by_axis_1e18_per_ohm_m_s": {"a": {"300 K": 0.0018, "600 K": 0.16, "900 K": 1.0}, "c": {"300 K": 0.00095, "600 K": 0.085, "900 K": 0.53}}, "undoped_carriers_of_each_sign_per_cm3": {"300 K": 1.7e+16, "600 K": 1.9e+18, "900 K": 1.6e+19}, "fermi_level_below_the_valence_band_top_eV": {"300 K": [-0.06, 0.01, 0.13, 0.29], "600 K": [-0.14, -0.06, 0.08, 0.25], "900 K": [-0.16, -0.14, -0.01, 0.19]}, "conductivity_mass_in_electron_masses": {"300 K": [0.55, 0.57, 0.71, 1.4], "600 K": [0.76, 0.77, 0.92, 1.5], "900 K": [1.2, 1.2, 1.3, 1.8]}, "seebeck_mass_in_electron_masses": {"300 K": [0.51, 0.51, 0.6, 3.6], "600 K": [0.78, 0.81, 1.1, 3.2], "900 K": [1.6, 1.6, 1.8, 3.0]}, "highest_power_factor_over_relaxation_time_1e10_W_per_m_K2_s": {"300 K": 20, "600 K": 44, "900 K": 58}, "doping_at_that_power_factor_per_cm3": {"300 K": 1e+21, "600 K": 1e+21, "900 K": 1e+21}, "seebeck_coefficient_at_that_power_factor_microvolt_per_K": {"300 K": 100, "600 K": 154, "900 K": 192}, "gap_of_these_bands_eV": 0.36}, "structure": {"cell": {"a": 6.085, "c": 12.134}, "sites": [["Nb", "8d", 0.2532, 0.25, 0.125], ["Ni", "4a", 0, 0, 0], ["Ru", "4b", 0, 0, 0.5], ["Sn", "8d", 0.7626, 0.25, 0.125]], "relaxed_in": "r²SCAN", "starting_structure": "a calculated one from the Open Quantum Materials Database"}, "ground_state": {"method": "r²SCAN", "program": "dft", "energy_above_hull_meV_per_atom": 0, "magnetic_order": "none"}, "notes_on_the_results": {"notes": ["The undoped crystal's own electrons and holes change the coefficient by 10 μV/K or more up to 10¹⁹ per cm³ at 600 K and up to 10²⁰ at 900 K, and the second set's often at heavier doping and lower temperature too. Those values, of which some even have their sign reversed, hang on the gap, and on giving electrons and holes the same relaxation time. HSE06 gives these bands a gap of 0.58 eV.", "The bands have a gap of 0.36 eV, against a gap of 0.36 eV without spin–orbit coupling.", "Within 0.3 eV of their top, the valence bands have maxima at Γ (one valley), at the zone-boundary point k = (0.5, 0.5, 0.5) (2 valleys, in one spin–orbit branch, 0.26 eV lower) and at a point near k = (0.44, 0, 0) (4 valleys, in one spin–orbit branch, 0.29 eV lower). Here k is in the reciprocal axes of the conventional cell. Valleys with a barrier of under 15 meV between them count as one. Where the coupling parts the spins, a valley that is named for a point may lie beside it.", "The undoped values hang on the gap, and the coefficient above all on the assumption that electrons and holes have the same relaxation time. At 900 K the two sets disagree even in its sign, so the bands alone don't settle it. At 300 K they hold only for a perfect crystal, since a real one's defects can outnumber so few carriers.", "The highest power factor is sought among the dopings of 10¹⁷ to 10²¹ per cm³ that give the coefficient the carriers' own sign, and leave the Fermi level within 0.5 eV of the gap. At 300, 600 and 900 K it is still rising at one of those limits."]}, "run_times": {"this_property": ["r²SCAN+SOC single point with band energies, 3 runs (12 atoms, 75 k-points): from 21 s (bands at 27 k-points) to 53 s (bands at 75 k-points) on 16 vCPUs (AMD EPYC), summing to 1.7 min.", "BoltzTraP2, band interpolation and Boltzmann transport (12 atoms, 28 bands, 104 irreducible k-points): 12 s on 4 vCPUs (AMD EPYC).", "BoltzTraP2, band interpolation and search for valleys (12 atoms, 28 bands, 104 irreducible k-points): 4 s on 4 vCPUs (AMD EPYC).", "Together these used 28 vCPU-minutes."]}}